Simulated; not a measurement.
{"formula": "VMoF6", "space_group": "R-3", "property": "lattice thermal conductivity", "of": {"temperature_K": 300}, "method": {"name": "the phonons' Boltzmann equation with three-phonon, four-phonon and isotope scattering but none by spins, and wave-like tunnelling between branches, on forces from r²SCAN+U", "program": "The DFT code, phono3py 4.13 and FourPhonon 1.3, with our own scripts for the force constants", "known_error": "In our test of r²SCAN near 300 K on 44 crystals that are bonded in three dimensions, it lay typically 13% above single crystals' measured values and 50% above polycrystals', and one in ten was off by a factor of 2. None of those was a metal or a magnet, or held hydrogen."}, "notes": ["The crystal is taken as perfectly ordered, and any mixing of its elements on one kind of site, as in a solid solution, would usually lower the conductivity, and greatly if their masses differ widely.", "The conductivity is a mean over directions, for the perfect lattice as it is at 0 K, whether or not that survives to this temperature.", "The force constants were fitted to the forces in 170 randomly displaced supercells, with Born charges found by perturbation theory with PBEsol+U, on the crystal as relaxed in that, with a U of 4.38 eV on Mo and 2.4 eV on V.", "The forces are those of the ferromagnetic state that was calculated, at 0 K. Heat that the spins carry is left out, and so is their scattering of phonons. That scattering would lower the lattice's part, above all where the spins are disordered. In our test at 300 K, MnF₂, MnO and MnTe, and NiO and Fe₂O₃ with a U, came out at 0.7 to 1.4 times their measured conductivities, but Cr₂O₃ at 3.4 times.", "The strongest bonds set the cubic forces' share, which says little of a loosely held atom.", "The carriers' medians are weighted by the heat that each mode carries, and that of the free path needn't be the product of the other two. These medians follow whichever modes still carry the heat, so more scattering can raise them.", "Branches are counted from the lowest at each wavevector.", "The phonons' mesh has 1,089 wavevectors, and a listed mode's share of the heat is that of all its equivalent wavevectors together. The modes nearest Γ also stand for the longer waves that the mesh misses, so their shares, and those of the lowest frequencies, depend on the mesh.", "Tunnelling between branches is in the conductivity, and is left out of the shares of the heat and of the medians.", "The heat capacity and the diffusivity too are the vibrations' alone.", "Wavevectors q are in the reciprocal axes of the conventional cell.", "The remaining notes are on the crystal's structure and ground state.", "The gap in r²SCAN+U may be too narrow, but a U on Mo or W can also open a gap in a crystal that is really a metal.", "r²SCAN+U can choose the wrong magnetic order, or give one to a crystal that really has none."], "structure": {"cell": {"a": 5.121, "c": 13.947}, "sites": [["V", "3a", 0, 0, 0], ["Mo", "3b", 0, 0, 0.5], ["F", "18f", 0.0134, 0.3718, 0.748]], "relaxed_in": "r²SCAN+U (U = 1 eV on V and 2.7 eV on Mo)", "starting_structure": "a guess, made by putting other elements into another crystal's structure, and relaxing or resizing it with learned potentials"}, "values": {"conductivity_W_per_m_K": 9.8, "conductivity_by_axis_W_per_m_K": {"a": 8.5, "b": 8.5, "c": 12}, "isotopically_pure_conductivity_W_per_m_K": 9.9, "conductivity_in_100_nm_grains_W_per_m_K": 7.0, "conductivity_by_axis_within_one_100_nm_grain_W_per_m_K": {"a": 6.1, "b": 6.1, "c": 8.7}, "frequency_below_which_heat_is_carried_in_100_nm_grains_cm-1": {"50%": 80, "90%": 224}, "percent_of_heat_by_the_lowest_three_branches_in_100_nm_grains": 79, "lattice_thermal_diffusivity_mm2_per_s": 3.8, "isochoric_heat_capacity_MJ_per_m3_K": 2.59, "heat_carriers": {"median_free_path_nm": 28, "median_speed_km_per_s": 3.5, "median_lifetime_ps": 8.0, "percent_of_heat_capacity_that_carries_half_the_heat": 2.1}, "frequency_below_which_heat_is_carried_cm-1": {"50%": 66, "90%": 180}, "percent_of_heat_by_frequency_cm-1": {"0 to 50": 37, "50 to 100": 41, "100 to 150": 9, "150 to 200": 5, "200 to 250": 2, "250 to 300": 1, "300 to 350": 1, "over 350": 4}, "percent_of_heat_by_branch": {"1": 37, "2": 32, "3": 16, "4": 1, "5": 1, "6": 1, "7 to 24": 12}, "modes_that_carry_the_most_heat": [{"branch": 1, "at": "q = (1/11, 0, 0)", "equivalent_wavevectors": 6, "frequency_cm-1": 17, "speed_km_per_s": 4.1, "lifetime_ps": 76, "percent_of_heat": 4.9}, {"branch": 2, "at": "q = (1/11, 0, 0)", "equivalent_wavevectors": 6, "frequency_cm-1": 20, "speed_km_per_s": 4.5, "lifetime_ps": 57, "percent_of_heat": 4.3}, {"branch": 2, "at": "q = (0, 1/11, 1/3)", "equivalent_wavevectors": 6, "frequency_cm-1": 26, "speed_km_per_s": 3.9, "lifetime_ps": 45, "percent_of_heat": 2.6}, {"branch": 3, "at": "q = (1/11, 0, 0)", "equivalent_wavevectors": 6, "frequency_cm-1": 31, "speed_km_per_s": 5.3, "lifetime_ps": 23, "percent_of_heat": 2.4}, {"branch": 1, "at": "q = (0, 1/11, 1/3)", "equivalent_wavevectors": 6, "frequency_cm-1": 22, "speed_km_per_s": 2.9, "lifetime_ps": 49, "percent_of_heat": 1.6}, {"branch": 2, "at": "q = (1/11, 1/11, 1/3)", "equivalent_wavevectors": 6, "frequency_cm-1": 35, "speed_km_per_s": 4.0, "lifetime_ps": 22, "percent_of_heat": 1.1}, {"branch": 3, "at": "q = (1/11, 0, 1/3)", "equivalent_wavevectors": 6, "frequency_cm-1": 49, "speed_km_per_s": 4.8, "lifetime_ps": 12, "percent_of_heat": 1.0}, {"branch": 2, "at": "q = (2/11, −1/11, 1/3)", "equivalent_wavevectors": 6, "frequency_cm-1": 42, "speed_km_per_s": 4.6, "lifetime_ps": 16, "percent_of_heat": 1.0}], "heat_capacity_weighted_anharmonic_linewidth_percent_of_frequency": 2.4, "cubic_forces_at_classical_thermal_displacements_percent_of_harmonic": 19, "four_phonon_percent_of_heat_carrying_phonons_scattering": 10, "tunnelling_percent_of_conductivity": 4}, "ground_state": {"method": "r²SCAN+U", "program": "dft", "energy_above_hull_meV_per_atom": 0, "magnetic_order": "ferromagnetic"}, "notes_on_the_results": {"notes": ["The conductivity would be 11% higher without four-phonon scattering, and 1% lower in the relaxation-time approximation.", "Our own correction for the longest sound waves, which phono3py's mesh samples poorly, gives 9% of the conductivity.", "The grains' walls are taken to scatter every phonon. The conductivity in grains includes 0.38 W/(m K) of tunnelling, which was calculated again with the walls' scattering added to the modes' widths. The values by axis within one grain include tunnelling.", "Tunnelling isn't calculated again for the mean values without four-phonon scattering and with one isotope of each element, but is held at 0.38 W/(m K).", "By the fitted force constants, the lowest optical mode at Γ is 131 cm⁻¹, with 100% of its kinetic energy on F; and the lowest mode of the waves that double the cell, at q = (0, 1/2, 1), is 72 cm⁻¹, with 44% of its kinetic energy on Mo, 35% on F and 21% on V. A mode can be low because its atoms are heavy, so these shares needn't show which atom is held most loosely.", "A separate calculation of its harmonic spectrum, by frozen waves, found no imaginary mode at its own wavevectors."]}, "run_times": {"this_property": ["Drawing of randomly displaced supercells: 1 s on 4 vCPUs (AMD EPYC).", "r²SCAN+U single point, 158 runs (spin-polarised): from 18 s (24 atoms, 24 k-points) to 2.0 min (40 atoms, 16 k-points) on 16 vCPUs, summing to 92 min.", "r²SCAN+U single point, 16 runs (24 atoms, 18 k-points, spin-polarised): 44 s to 1.8 min each on 4 vCPUs (AMD EPYC), summing to 15 min.", "PBEsol+U single point, 5 runs (8 atoms, spin-polarised): from 6 s (4×4×4 k-mesh, light settings) to 13 s (7×7×7 k-mesh) on 4 vCPUs (AMD EPYC), summing to 42 s.", "PBEsol+U search for the lowest filling of the orbitals, 2 runs (8 atoms, 3×3×3 k-mesh, spin-polarised, light settings): 3 to 12 s each on 4 vCPUs (AMD EPYC).", "PBEsol+U relaxation (8 atoms, 98 k-points, spin-polarised, 7 steps): 16 s on 4 vCPUs (AMD EPYC).", "PBEsol+U single point with band energies, 3 runs (8 atoms, 7×7×7 k-mesh, spin-polarised): from 11 s (bands at 22 k-points) to 17 s (bands at 93 k-points) on 4 vCPUs (AMD EPYC), summing to 44 s.", "PBEsol+U DFPT permittivity and Born charges with their ground state (8 atoms, 162 k-points, 648-point k-mesh for the field's response in a reduced basis, 1,944-point k-mesh for the sum of the electric susceptibility, spin-polarised): 2.3 min on 16 vCPUs (AMD EPYC).", "phono3py and FourPhonon, phonon Boltzmann transport with three-phonon scattering and randomly sampled four-phonon processes, after a fit of force constants to given forces (8 atoms, 1,089 three-phonon q-points): 3.1 min on 16 vCPUs (AMD EPYC).", "Together these used 27 vCPU-hours."]}}